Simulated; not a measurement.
{"material": "amorphous SiO₂/largely crystalline HfO₂ with an oxide layer of 75% Zr and 25% Ce", "family": "dipole layers between amorphous silica and largely crystalline hafnia", "design": {"dopant": "Ce", "codopant": "Zr", "share": 75}, "added_cations_1e14_per_cm2": {"Ce": 1.81, "Zr": 5.44}, "method": "Learned potentials made this structure. NEP89 quenched the two films, and PET-MAD relaxed them, and then, with every mass set to 25 u, melted the middle of the stack at 5000 K, held it at 3200 K for 4.5 ps, cooled it to 1400 K in 9 ps and then to 100 K, and relaxed it. r²SCAN at 500 eV (PAW, Γ point, dipole correction) then relaxed it for up to 12 steps, towards 0.12 eV/Å. Atoms tagged 0 stayed where the potentials put them, and those tagged 2 moved as one body. The undoped stacks' and crystalline oxides' values were calculated beforehand in the DFT code, with the same PAW files. A threshold shift is the vacuum step of a blank, which is the same stack with a layer of HfO₂, less this stack's.", "check_against_measurements": "This method missed its check: for six elements, differences between mean shifts were 0.32 V off, where 0.25 was allowed and predicting no change gives 0.44. That supports a large change's direction, and not its size. The other quantities are unchecked. No measured shift was compared for Ce. No measured shift was compared for Zr.", "limits": "There is no silicon channel, gate metal or fixed charge, and the layer was put at the interface by hand. The potentials have no explicit long-range electrostatics. PET-MAD's energies favour large dipoles more than r²SCAN's do, so it probably exaggerates differences between layers. The slab's free faces can set its gap. The melt's height is fixed by an assumed volume for each oxide, which the added thickness mostly repeats.", "note": "This is one small glass. Its step scatters from glass to glass by 0.6 to 1.2 V, depending on the layer, so only the mean of many is a prediction. A state's shares are as the DFT code divides it among the atoms, and another division would give other shares.", "zero_of_the_shifts": "The blank only adds HfO₂ to HfO₂, which should shift nothing, yet its vacuum step lies 0.26 ± 0.05 V from that of the stack with no layer, for an unknown cause. So the zero of these shifts is unsure by about that much, and those from the blank were mostly more negative than the measured ones.", "threshold_shift_of_all_cells_V": {"mean": -0.289, "standard_error": 0.06, "cells": 124, "mean_from_the_stack_with_no_layer": -0.02}, "r2SCAN": {"vacuum_step_hafnia_less_silica_eV": -0.39, "slab_gap_eV": 1.318, "highest_filled_state_shares": {"O": 0.96, "Si": 0.0, "Hf": 0.04, "Ce": 0.0, "Zr": 0.0}, "lowest_empty_state_shares": {"O": 0.04, "Si": 0.0, "Hf": 0.0, "Ce": 0.95, "Zr": 0.0}, "threshold_shift_V": -1.159, "largest_force_left_eV_per_angstrom": 0.072, "dopants": {"Ce": {"effective_coordination_number": 2.22, "oxygen_bond_angstrom": 1.972, "share_of_its_oxygens_on_Si": 0.0, "share_of_its_oxygens_on_Hf": 0.6}, "Zr": {"effective_coordination_number": 5.66, "oxygen_bond_angstrom": 2.101, "share_of_its_oxygens_on_Si": 0.31, "share_of_its_oxygens_on_Hf": 0.69}}, "Si_O_Si_bridges": 41, "oxygens_on_one_Si": 14, "O_O_bonds": 0}, "structure_from_the_learned_potentials": {"cell_angstrom": [10.5, 10.5, 29.0], "elements": "O O Si O O O O O O O Si O O O Si Si O O Si Si O O Si Si O O Si O Si Si O Si Si Si Si Si O Si Si O Si O Si O O O O O Si O O O O O O Si O O O O O O O Si O O Si O O O O O Hf O O Hf O O O O O Hf Hf Hf O Hf O O O O Hf O O O Hf O O Hf Hf O O O O O O O Hf O O O Hf Hf Hf O O O O O O O O Hf O O O Hf Hf Hf O Hf O Hf O O Hf O O O O Hf Hf Hf O O Ce O O O O O O Zr Zr O Zr O O Zr O Zr O O Ce O O O O Zr", "tags": "010111010010110100001001011111000111000000000101000011110111110111111000211212212211112222212211112211211212211121122121221121121222211211221221111111111111111111111111", "positions_angstrom": [[8.918, 8.432, 8.264], [4.434, 8.737, 11.98], [9.775, 1.052, 7.031], [7.815, 9.969, 10.045], [9.856, 8.24, 10.674], [5.63, 0.571, 10.973], [4.837, 8.443, 7.862], [9.978, 6.158, 13.457], [6.283, 1.078, 8.478], [0.777, 1.049, 6.444], [5.782, 5.94, 14.029], [5.702, 6.305, 5.434], [0.852, 10.309, 10.586], [5.027, 6.701, 9.892], [7.134, 6.383, 6.306], [0.845, 2.553, 12.369], [3.78, 4.45, 5.179], [2.109, 9.531, 5.319], [1.842, 8.138, 6.16], [5.511, 2.351, 7.833], [7.105, 5.559, 14.829], [2.535, 3.349, 7.133], [4.111, 5.93, 5.83], [7.931, 3.841, 10.288], [6.579, 3.515, 7.61], [1.568, 8.501, 12.385], [0.546, 1.187, 9.822], [3.108, 5.932, 11.861], [0.288, 9.174, 11.623], [8.494, 8.475, 9.834], [4.159, 5.885, 7.454], [8.142, 3.76, 7.332], [2.794, 3.078, 8.702], [5.126, 2.096, 15.768], [2.16, 4.853, 11.149], [10.004, 4.999, 12.368], [8.94, 2.442, 6.731], [2.239, 0.499, 6.017], [9.228, 8.556, 6.674], [8.087, 7.658, 5.904], [5.133, 6.892, 8.297], [8.111, 5.044, 6.307], [3.501, 2.99, 5.868], [4.367, 2.756, 8.902], [4.866, 2.257, 6.358], [0.072, 2.239, 10.964], [2.849, 6.98, 5.511], [6.525, 4.692, 10.36], [3.508, 9.333, 8.192], [3.264, 0.193, 7.298], [6.653, 6.576, 7.849], [2.259, 8.384, 7.729], [7.485, 7.319, 10.41], [0.625, 5.311, 11.219], [2.268, 3.388, 11.998], [4.257, 10.126, 11.211], [0.204, 7.961, 6.217], [2.527, 4.397, 9.626], [7.594, 2.23, 10.395], [5.996, 6.207, 12.414], [5.088, 7.314, 14.607], [3.674, 9.337, 14.733], [8.663, 4.085, 8.843], [6.908, 0.804, 9.966], [3.616, 9.823, 9.73], [8.712, 4.55, 11.504], [6.306, 6.265, 10.822], [1.89, 1.835, 9.188], [10.458, 3.632, 13.166], [9.102, 10.183, 6.422], [2.8, 1.732, 5.086], [9.939, 0.973, 8.651], [10.325, 8.019, 23.487], [4.126, 7.702, 19.45], [8.619, 2.773, 17.234], [6.824, 2.771, 23.49], [9.093, 7.936, 19.217], [1.578, 4.064, 23.862], [3.325, 1.296, 22.1], [9.707, 7.898, 15.64], [10.323, 9.27, 21.904], [3.325, 2.77, 23.488], [2.694, 0.532, 14.209], [10.342, 9.458, 19.764], [0.036, 4.052, 18.39], [7.713, 4.468, 16.378], [8.575, 1.625, 23.914], [3.325, 6.547, 22.102], [6.826, 6.546, 22.102], [8.573, 9.314, 23.862], [8.575, 5.434, 22.389], [0.837, 1.727, 18.072], [10.326, 6.548, 22.098], [1.574, 1.623, 23.912], [0.134, 2.91, 16.526], [1.531, 8.241, 19.608], [5.041, 10.485, 20.234], [10.047, 5.88, 19.037], [3.325, 8.02, 23.489], [5.074, 1.624, 23.913], [8.761, 0.234, 20.32], [0.827, 6.564, 17.536], [10.324, 1.297, 22.101], [3.279, 9.694, 17.676], [3.345, 2.436, 19.46], [5.075, 6.874, 23.914], [3.353, 5.034, 15.978], [6.824, 9.269, 21.905], [10.324, 4.021, 21.907], [4.352, 3.197, 16.681], [1.539, 0.071, 17.103], [6.74, 6.284, 19.093], [6.826, 8.019, 23.489], [6.397, 7.889, 17.52], [2.242, 6.485, 14.656], [5.071, 4.065, 23.862], [8.571, 4.066, 23.864], [2.029, 1.56, 15.854], [6.825, 1.297, 22.102], [3.178, 4.799, 18.127], [8.577, 6.873, 23.914], [5.075, 0.184, 22.389], [10.271, 9.728, 17.725], [1.562, 0.189, 20.203], [3.324, 4.02, 21.904], [2.563, 6.631, 18.741], [6.858, 0.637, 19.724], [1.574, 0.184, 22.386], [5.301, 5.256, 20.098], [5.074, 5.434, 22.39], [5.074, 9.314, 23.862], [8.573, 0.185, 22.389], [6.824, 4.019, 21.906], [8.433, 6.15, 17.576], [4.674, 8.528, 16.318], [1.573, 9.314, 23.86], [1.561, 4.298, 15.851], [8.333, 5.543, 20.134], [3.325, 9.268, 21.905], [10.325, 2.77, 23.49], [3.318, 9.451, 19.79], [1.574, 5.434, 22.39], [1.574, 6.874, 23.914], [4.283, 1.886, 14.384], [4.812, 2.816, 12.294], [3.479, 0.682, 12.182], [9.665, 1.225, 15.561], [6.648, 2.737, 15.625], [5.539, 0.626, 16.339], [7.979, 9.737, 15.618], [6.331, 2.29, 18.911], [0.324, 6.18, 15.339], [4.816, 3.666, 18.841], [6.221, 4.919, 17.752], [8.44, 8.374, 17.237], [4.599, 4.81, 14.29], [9.754, 9.717, 12.753], [3.198, 7.571, 13.107], [1.085, 1.26, 13.25], [7.699, 1.096, 16.517], [6.497, 2.968, 12.856], [1.236, 9.747, 15.262], [1.456, 3.002, 19.765], [1.387, 5.504, 20.121], [3.622, 6.95, 16.865], [7.535, 10.286, 18.083], [9.61, 4.574, 15.73], [9.82, 9.827, 14.701]]}, "structure_after_r2SCAN": {"cell_angstrom": [10.5, 10.5, 29.0], "elements": "O O Si O O O O O O O Si O O O Si Si O O Si Si O O Si Si O O Si O Si Si O Si Si Si Si Si O Si Si O Si O Si O O O O O Si O O O O O O Si O O O O O O O Si O O Si O O O O O Hf O O Hf O O O O O Hf Hf Hf O Hf O O O O Hf O O O Hf O O Hf Hf O O O O O O O Hf O O O Hf Hf Hf O O O O O O O O Hf O O O Hf Hf Hf O Hf O Hf O O Hf O O O O Hf Hf Hf O O Ce O O O O O O Zr Zr O Zr O O Zr O Zr O O Ce O O O O Zr", "tags": "010111010010110100001001011111000111000000000101000011110111110111111000211212212211112222212211112211211212211121122121221121121222211211221221111111111111111111111111", "positions_angstrom": [[8.918, 8.432, 8.264], [4.431, 8.751, 11.935], [9.775, 1.052, 7.031], [7.819, 9.959, 10.037], [9.874, 8.209, 10.628], [5.63, 0.562, 10.953], [4.837, 8.443, 7.862], [9.905, 6.233, 13.323], [6.283, 1.078, 8.478], [0.777, 1.049, 6.444], [5.678, 5.914, 13.924], [5.702, 6.305, 5.434], [0.852, 10.319, 10.53], [5.005, 6.704, 9.879], [7.134, 6.383, 6.306], [0.788, 2.602, 12.304], [3.78, 4.45, 5.179], [2.109, 9.531, 5.319], [1.842, 8.138, 6.16], [5.511, 2.351, 7.833], [7.014, 5.558, 14.695], [2.535, 3.349, 7.133], [4.111, 5.93, 5.83], [7.895, 3.829, 10.262], [6.579, 3.515, 7.61], [1.532, 8.576, 12.355], [0.547, 1.207, 9.802], [3.054, 5.968, 11.787], [0.26, 9.201, 11.556], [8.493, 8.463, 9.826], [4.159, 5.885, 7.454], [8.142, 3.76, 7.332], [2.794, 3.078, 8.702], [5.011, 2.122, 15.606], [2.11, 4.888, 11.096], [9.949, 5.04, 12.284], [8.94, 2.442, 6.731], [2.239, 0.499, 6.017], [9.228, 8.556, 6.674], [8.087, 7.658, 5.904], [5.133, 6.892, 8.297], [8.111, 5.044, 6.307], [3.501, 2.99, 5.868], [4.367, 2.756, 8.902], [4.866, 2.257, 6.358], [0.032, 2.285, 10.896], [2.849, 6.98, 5.511], [6.49, 4.682, 10.28], [3.508, 9.333, 8.192], [3.264, 0.193, 7.298], [6.653, 6.576, 7.849], [2.259, 8.384, 7.729], [7.481, 7.306, 10.388], [0.564, 5.31, 11.118], [2.218, 3.427, 11.958], [4.252, 10.137, 11.172], [0.204, 7.961, 6.217], [2.527, 4.408, 9.596], [7.598, 2.217, 10.376], [5.934, 6.182, 12.332], [4.974, 7.278, 14.5], [3.562, 9.292, 14.569], [8.663, 4.085, 8.843], [6.911, 0.792, 9.961], [3.6, 9.832, 9.71], [8.638, 4.569, 11.476], [6.296, 6.251, 10.766], [1.906, 1.835, 9.188], [10.409, 3.685, 13.102], [9.102, 10.183, 6.422], [2.8, 1.732, 5.086], [9.939, 0.973, 8.651], [10.146, 8.066, 23.235], [4.011, 7.758, 19.228], [8.488, 2.786, 17.066], [6.646, 2.818, 23.238], [8.981, 7.976, 19.004], [1.399, 4.111, 23.61], [3.146, 1.343, 21.848], [9.58, 7.933, 15.478], [10.144, 9.317, 21.652], [3.146, 2.817, 23.236], [2.611, 0.512, 14.061], [10.188, 9.518, 19.533], [-0.119, 4.099, 18.21], [7.589, 4.485, 16.247], [8.396, 1.672, 23.662], [3.146, 6.594, 21.85], [6.647, 6.593, 21.85], [8.394, 9.361, 23.61], [8.396, 5.48, 22.137], [0.714, 1.789, 17.863], [10.147, 6.595, 21.846], [1.395, 1.67, 23.66], [-0.025, 2.946, 16.329], [1.389, 8.278, 19.363], [4.872, 10.536, 19.988], [9.884, 5.939, 18.865], [3.146, 8.067, 23.237], [4.896, 1.671, 23.661], [8.606, 0.282, 20.072], [0.697, 6.585, 17.354], [10.145, 1.344, 21.849], [3.154, 9.706, 17.452], [3.213, 2.44, 19.244], [4.896, 6.921, 23.662], [3.214, 5.036, 15.817], [6.645, 9.316, 21.653], [10.145, 4.068, 21.655], [4.23, 3.212, 16.518], [1.411, 0.106, 16.926], [6.549, 6.334, 18.887], [6.647, 8.066, 23.237], [6.245, 7.906, 17.328], [2.145, 6.489, 14.537], [4.892, 4.111, 23.61], [8.392, 4.113, 23.612], [2.003, 1.544, 15.7], [6.646, 1.344, 21.85], [2.995, 4.784, 17.954], [8.398, 6.92, 23.662], [4.896, 0.23, 22.137], [10.102, 9.8, 17.498], [1.404, 0.232, 19.944], [3.146, 4.067, 21.652], [2.433, 6.653, 18.566], [6.694, 0.669, 19.503], [1.395, 0.231, 22.134], [5.104, 5.299, 19.87], [4.896, 5.481, 22.137], [4.895, 9.361, 23.61], [8.394, 0.232, 22.137], [6.646, 4.066, 21.654], [8.281, 6.19, 17.397], [4.534, 8.532, 16.21], [1.394, 9.361, 23.608], [1.435, 4.294, 15.67], [8.158, 5.595, 19.913], [3.146, 9.315, 21.652], [10.146, 2.817, 23.238], [3.17, 9.489, 19.57], [1.395, 5.481, 22.137], [1.395, 6.92, 23.662], [4.183, 1.914, 14.215], [4.735, 2.853, 12.198], [3.432, 0.713, 12.072], [9.555, 1.269, 15.376], [6.525, 2.76, 15.453], [5.406, 0.646, 16.161], [7.853, 9.772, 15.432], [6.195, 2.309, 18.653], [0.217, 6.217, 15.214], [4.676, 3.684, 18.633], [6.053, 4.96, 17.549], [8.302, 8.402, 17.039], [4.503, 4.779, 14.145], [9.676, 9.785, 12.605], [3.158, 7.611, 13.059], [1.017, 1.286, 13.14], [7.563, 1.114, 16.344], [6.432, 2.988, 12.714], [1.124, 9.767, 15.108], [1.323, 3.065, 19.534], [1.23, 5.54, 19.918], [3.488, 6.942, 16.721], [7.363, 10.286, 17.88], [9.482, 4.625, 15.582], [9.703, 9.867, 14.551]]}, "run_times": ["melt and quench of 2 cells with the learned potential PET-MAD, 64 runs (168 atoms): 2,177 to 7,781 s each on 4 vCPUs (AMD EPYC, Intel Xeon).", "r²SCAN relaxation, 128 runs (168 atoms): 385 to 3,536 s each on 16 vCPUs (AMD EPYC, Intel Xeon).", "HSE06 single point, 4 runs (168 atoms): 550 to 2,776 s each on 16 vCPUs (AMD EPYC, Intel Xeon)."]}